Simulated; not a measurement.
{"formula": "Y2SiO5", "space_group": "C2/c", "property": "quasiparticle band gap", "method": {"name": "G₀W₀ from r²SCAN, without phonons or spin–orbit coupling, but for the values that name the coupling", "program": "dft", "known_error": "In our tests on 11 crystals to which it gave over 7 eV, G₀W₀ from r²SCAN missed the measured band gap by 0.45 eV on average and by up to 0.9, and was too wide in all five oxides and too narrow in three of four fluorides."}, "notes": ["Those differ slightly, which adds to the error of any difference between the runs, and can by itself fail a check.", "For the gap with spin–orbit coupling, each band edge is moved as the coupling moves it in r²SCAN.", "Excitons absorb light below this gap: by some tens of meV in a covalent semiconductor, by up to several tenths of an eV in an oxide, and by 1 to 4 eV where molecular ions or separate groups, such as NO₂⁻ or VO₄³⁻, hold them.", "The DFT code gives the quasiparticle levels, and our own scripts extrapolate them in plane waves and k-points and interpolate them onto a denser mesh of k-points.", "Coordinates of k are in the reciprocal axes of the conventional cell."], "caution": "Some of these results are doubtful; see the notes after them.", "values": {"band_gap_eV": 7.31, "gap_type": "indirect, but nearly direct", "valence_top_at": "zone-boundary point k = (1, 0, 0)", "conduction_bottom_at": "Γ", "least_direct_gap_eV": 7.32, "least_direct_gap_at": "Γ", "numerical_error_eV": 0.1, "quasiparticle_weight_at_valence_top": 0.78, "quasiparticle_weight_at_conduction_bottom": 0.86, "gap_between_the_same_states_in_r²SCAN_eV": 5.47, "gap_between_the_same_states_with_bare_exchange_eV": 14.7, "band_gap_with_spin_orbit_eV": 7.31, "least_direct_gap_with_spin_orbit_eV": 7.32}, "measured": ["Measured: optical gap 6.69 eV (8 K)."], "structure": {"cell": {"a": 14.431, "b": 6.739, "c": 10.426, "beta": 122.2}, "sites": [["Y", "8f", 0.0367, 0.2446, 0.4653], ["Y", "8f", 0.1416, 0.1234, 0.8352], ["Si", "8f", 0.1814, 0.4094, 0.3075], ["O", "8f", 0.0178, 0.0954, 0.8974], ["O", "8f", 0.0898, 0.4978, 0.1415], ["O", "8f", 0.1191, 0.2133, 0.3206], ["O", "8f", 0.2036, 0.1466, 0.6751], ["O", "8f", 0.2005, 0.4319, 0.9371]], "relaxed_in": "r²SCAN", "starting_structure": "a measured one from the Crystallography Open Database"}, "ground_state": {"method": "r²SCAN", "program": "dft", "energy_above_hull_meV_per_atom": 0, "band_gap_eV": 5.46, "magnetic_order": "none"}, "notes_on_the_results": {"notes": ["Other k-points, in another valley or along a flat band, lie so near an edge in energy that whether the gap is direct is too close to tell. Taken at face value, the valence band is 0.02 eV lower at Γ than at the zone-boundary point k = (1, 0, 0).", "In r²SCAN the valence-band top is at Γ, where G₀W₀'s band is too near its own top to tell which is higher.", "On 18 k-points, with the screening and the empty bands cut off at 100 eV, G₀W₀'s gap is an unconverged 6.70 eV. Extrapolating the mesh, from 9 and 18 points, changes that by 0.00 eV. Extrapolating the basis, by runs with harder PAW files and cutoffs of up to 260 eV on a coarser mesh, and by a remainder that is fitted to higher cutoffs in small cells, changes it by +0.60 eV. An edge lies between the mesh's points, where the correction is interpolated. The numerical error is about ±0.10 eV, mostly from the basis.", "Spin–orbit coupling changes r²SCAN's gap by under 0.02 eV."]}, "run_times": {"this_property": ["G₀W₀@r²SCAN quasiparticle energies with their ground state (32 atoms, 9 k-points, 1,086 bands, 100 eV screening cutoff): 28 s on 16 vCPUs (AMD EPYC).", "G₀W₀@r²SCAN quasiparticle energies with their ground state (32 atoms, 18 k-points, 1,086 bands, 100 eV screening cutoff): 56 s on 60 vCPUs (Intel Xeon).", "G₀W₀@r²SCAN quasiparticle energies with their ground state (32 atoms, 4 k-points, 1,086 bands, 100 eV screening cutoff): 45 s on 4 vCPUs (AMD EPYC).", "G₀W₀@r²SCAN quasiparticle energies with their ground state, 2 runs (32 atoms, 4 k-points): 3.9 min (1,160 bands, 105 eV screening cutoff) and 18 min (2,177 bands, 165 eV screening cutoff) on 16 vCPUs (AMD EPYC).", "G₀W₀@r²SCAN quasiparticle energies with their ground state (32 atoms, 4 k-points, 4,196 bands, 260 eV screening cutoff): 68 min on 60 vCPUs (Intel Xeon).", "r²SCAN single point with band energies (32 atoms, 30 k-points, bands at 8 k-points): 8 s on 16 vCPUs (AMD EPYC).", "r²SCAN+SOC single point with band energies (32 atoms, 30 k-points, with a search for the band edges over many further k-points): 42 s on 16 vCPUs (AMD EPYC).", "Together these used 76 vCPU-hours."]}}